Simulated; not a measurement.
{"formula": "Mg3Pt2In", "space_group": "Fd-3m", "property": "optical response and colour of a metal", "method": {"name": "r²SCAN", "program": "dft", "known_error": "In our tests on 21 metals, its reflectance near 633 nm missed the measured one by 4 percentage points in the median, but by 19 to 28 in copper, TiN and AuAl₂, and in an earlier test by 38 in VN."}, "notes": ["The spectrum is that of independent particles, without local fields or spin–orbit coupling. The free electrons' damping isn't calculated, but taken as 0.1 eV. The transitions between bands are smeared by 0.1 eV, and their lifetimes, which would smooth peaks and dips, are left out.", "A reflectance is a flat surface's at normal incidence, and the colour is that of its mirror reflection in daylight. They and ε are means over polarisations. The film is free-standing and has that mean ε, and the sunlight is AM1.5G. The sphere is far smaller than the wavelength, and a value for a range is a mean over photon energy. The dip is the lowest clear local minimum from 390 to 750 nm, and its place is only rough.", "The lowest plasmon is taken as the first energy at which ε₁ rises through zero with an ε₂ under 2, or under 5 if that zero is sharp. The strongest peak of energy loss can lie far higher. Over 8 eV ε₁ often grazes zero, so the plasmon can be many eV wide, and another zero could have counted. Its energy hasn't been tested against measurement."], "values": {"unscreened_plasma_energy_of_free_electrons_eV": 3.37, "lowest_plasmon_eV": 12.68, "interband_onset_eV": null, "reflectance_percent": {"450 nm": 54, "550 nm": 65, "633 nm": 65, "650 nm": 65}, "permittivity_at_633_nm": {"ε1": -9.9, "ε2": 21}, "dip_in_reflectance": {"wavelength_nm": 450, "reflectance_percent": 54}, "interband_ε2": {"0.5 eV": 102, "0.75 eV": 55, "1 eV": 39, "1.25 eV": 34, "1.5 eV": 30, "2 eV": 20, "3 eV": 12, "5 eV": 4.1}, "plasmonic_quality_−ε1/ε2_at_633_nm": 0.48, "colour_CIELAB": {"L*": 84, "a*": -2, "b*": 7, "C*": 8}, "sunlight_absorbed_by_an_opaque_piece_percent": 34, "daylight_through_a_10_nm_film_percent": 24, "absorption_of_a_small_sphere_in_water_um2_per_um3": {"400 to 700 nm": 17, "700 to 1350 nm": 4.3}, "mean_interband_ε2_from_800_to_2500_nm": 46}, "structure": {"origin_choice": 2, "cell": {"a": 12.197}, "sites": [["Mg", "48f", 0.426, 0.125, 0.125], ["Pt", "32e", 0.2255, 0.2255, 0.2255], ["In", "16c", 0, 0, 0]], "relaxed_in": "r²SCAN", "starting_structure": "a guess, made by putting other elements into another crystal's structure, and relaxing or resizing it with learned potentials"}, "ground_state": {"method": "r²SCAN", "program": "dft", "energy_above_hull_meV_per_atom": 37, "magnetic_order": "none"}, "notes_on_the_results": {"notes": ["The mean ε₁ first rises through zero at 8.27 eV, but with an ε₂ of 2.3 that is too damped to count as a plasmon. With such a loss a zero counts only if its width is under a fifth of its energy, and this one's width is 3.90 eV. The lowest zero that is sharp, or has little loss, is the plasmon at 12.68 eV.", "The mean ε₂ of the transitions between bands is already over 1 at 0.3 eV, the lowest energy that is looked at, so no onset is given. A clear window, in which it stays under 1 just above the plasmon, is looked for only where the plasmon lies under 5 eV.", "The absorption of a small sphere of it in water has no strong, clear peak between 0.5 and 5 eV, but rises to 126 μm² per μm³ by 5 eV. The sphere's plasmon needs ε₁ near −3.5 and a small ε₂."]}, "run_times": {"this_property": ["r²SCAN single point with independent-particle optics (24 atoms, 5×5×5 k-mesh, 331 bands, k·p interpolation between the k-points): 3.8 min on 4 vCPUs (Intel Xeon)."]}}